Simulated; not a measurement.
{"formula": "CsTmZnTe3", "space_group": "Cmcm", "property": "point defect", "of": {"defect": "Tm on Zn's site"}, "method": {"name": "DD-RSH-CAM supercell at one k-point, with the atoms held where r²SCAN+rVV10 left them after a search in PBEsol, and corrected for its size, with the 4f electrons of Tm held in the core, as many as Tm³⁺ has", "program": "VASP 6.6.1, with our DFT code for the band gap and the permittivities, and pydefect 0.10.1 for the correction", "known_error": "This sort of defect wasn't checked systematically, but donors' levels deeper than 0.1 eV were 0.4 eV from measured ones on average, and anion vacancies' 0.2 eV; any level at which the 4f shell of Tm gains or loses an electron is missing, and so is any charge that needs one."}, "notes": ["Charges from +1 to −1 were calculated, in a supercell of 48 atoms whose images lie 10.6 Å apart. There, at one mean-value k-point, away from Γ, VASP relaxed eleven defect structures with PBEsol, and then, with r²SCAN+rVV10, the best at each charge that the defect held. A relaxation stops, often at its first step in the second functional, once it is predicted to gain under 4 meV more in the first or 8 meV in the second, and that gain is counted. One that runs out of steps may have up to 50 meV left. The size correction (after Kumagai and Oba) uses a static permittivity of 7.1 to 13.5 by axis.", "VASP then ran DD-RSH-CAM on four of the defect's structures and on the perfect cell, with the atoms held. Those are the states that were stable in r²SCAN or might become so, and the hybrid hasn't tested any other charge. The valence-band top is the perfect cell's highest level, moved by r²SCAN's step from its k-point to the true top, and the gap of 2.5 eV is DD-RSH-CAM's by our DFT code. These values leave out spin–orbit coupling, which narrows the ground state's gap by 0.24 eV. The 4f electrons of Tm are held in the core, so any band edge, level or trapping that they would bring is left out. DD-RSH-CAM's share of exact exchange falls from 100% at short range to 16% at long range, which is the inverse of the crystal's electronic permittivity, and is half way between at 0.4 Å.", "Only the nearest neighbours are listed, so longer bonds may be left out.", "The remaining notes are on the crystal's structure and ground state.", "Tm is calculated as trivalent, with its 4f electrons held in the core, so their moment and levels are left out. Its PAW file is pslibrary's, regenerated with an added f projector that was set by agreement with VASP.", "Tm's empty 4f level may really lie below the conduction band, and narrow the gap.", "The gap in r²SCAN+rVV10 is typically 20 to 30% too narrow, by our tests.", "With spin–orbit coupling a gap in r²SCAN+rVV10 is usually too narrow, so it needn't be nearer the real one than the gap without.", "The ground state's values with spin–orbit coupling are our DFT code's without it, plus the changes that VASP finds in r²SCAN, since our DFT code can't add it with our PAW files that hold 4f electrons in the core."], "caution": "The crystal's structure or ground state is in some doubt; see the notes after the results.", "values": {"host_band_gap_eV": 2.46, "stable_charges": [1, 0], "further_charges_may_be_stable": true, "transition_levels": [{"charges": "+1/0", "above_valence_band_eV": 2.01, "below_conduction_band_eV": 0.45}]}, "structure": {"cell": {"a": 4.346, "b": 16.742, "c": 11.509}, "sites": [["Cs", "4c", 0, 0.2549, 0.25], ["Tm", "4a", 0, 0, 0], ["Zn", "4c", 0, 0.5401, 0.25], ["Te", "4c", 0, 0.9419, 0.25], ["Te", "8f", 0, 0.3784, 0.5547]], "relaxed_in": "r²SCAN+rVV10", "starting_structure": "a measured one from the Crystallography Open Database"}, "ground_state": {"method": "r²SCAN+rVV10", "program": "our DFT code", "energy_above_hull_meV_per_atom": 0, "magnetic_order_without_4f_moments": "none"}, "notes_on_the_results": {"notes": ["As the Fermi level rises through the gap, the defect's charge goes from +1 to 0. (+1/0) lies 2.01 eV above the valence-band top and 0.45 eV below the conduction-band bottom. No negative state was found to be stable in the gap (but no starting structure put a second electron into the first one's distortion).", "Counting from the valence-band top, the study from r²SCAN+rVV10's energies, in HSE06's gap of 2.1 eV, has (+1/0) at 1.63 eV. That puts (+1/0) 0.46 eV below HSE06's conduction-band bottom. That study's energy at a charge of 0 isn't plain r²SCAN's, whose self-interaction tends to spread a carrier. The trapped electron's energy is taken from its orbital, as calculated in the same structure without that carrier. Not all of that study's levels are settled.", "At a charge of +1, it has 4 Te at 2.84 Å, where Zn had 4 Te at 2.63 to 2.72 Å. At a charge of 0, with one unpaired electron and 44% of the atoms' spin on one Tm, it has 4 Te at 2.89 Å, where Zn had 4 Te at 2.63 to 2.72 Å, and lies 0.3 Å off the site.", "With self-interaction taken out, the study in r²SCAN traps an electron 0.46 eV from the conduction-band bottom, at a charge of 0. Methods can differ by half an eV or more on such a carrier, even on one structure.", "The remaining notes are on the crystal's structure and ground state.", "The ground state's band edges weren't searched for again with spin–orbit coupling, so its gap with that may be too wide."]}, "run_times": {"this_property": ["Our DFT code, r²SCAN DFPT permittivity and Born charges with their ground state (12 atoms, 48 k-points, 768-point k-mesh for the field's response in a reduced basis): 4.7 min on 16 vCPUs (AMD EPYC).", "Our DFT code, RPA@r²SCAN dielectric matrix at one q-point with its ground state (12 atoms, 3 k-points, 1,747 empty bands, 150 eV screening cutoff): 87 s on 16 vCPUs (AMD EPYC).", "Our DFT code, DD-RSH-CAM single point (12 atoms, 24 k-points): 72 s on 16 vCPUs (AMD EPYC).", "Our DFT code, DD-RSH-CAM's screened stand-in single point with band energies (12 atoms, 24 k-points, bands at 1 k-point): 2.9 min on 16 vCPUs (Intel Xeon).", "Our DFT code, r²SCAN single point, 2 runs (12 atoms): 7 s (24 k-points) and 13 s (120 k-points) on 4 vCPUs (AMD EPYC).", "Our DFT code, r²SCAN single point with band energies (12 atoms, 24 k-points, bands at 49 k-points): 9 s on 16 vCPUs (Intel Xeon).", "Our DFT code, r²SCAN single point with band energies, 2 runs (12 atoms): 7 s (24 k-points, bands at 8 k-points) and 18 s (81 k-points, bands at 4 k-points) on 4 vCPUs.", "Our DFT code, HSE06 single point with band energies (12 atoms, 24 k-points, bands at 1 k-point): 2.1 min on 16 vCPUs (Intel Xeon).", "Our DFT code, r²SCAN DFPT Γ-point phonons, permittivity and Born charges with their ground state (12 atoms, 48 k-points, 768-point k-mesh for the field's response in a reduced basis): 4.2 min on one H100 GPU.", "pydefect, finite-size charge corrections, 17 runs: 2 to 4 s each on 4 vCPUs, summing to 42 s.", "Its runs, timed or not, include those on the perfect crystal, and the semilocal search for the defect's structures."]}}